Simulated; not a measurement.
{"formula": "Tl6TeS2", "space_group": "P31m", "property": "electric field gradients and quadrupole couplings", "method": {"name": "r²SCAN+rVV10", "program": "dft", "known_error": "In our tests on 74 crystals, 83 quadrupole couplings of various elements lay typically 10% from the measured ones, and within 25% four times in five, though small ones can be far off."}, "notes": ["The gradients are for atoms at rest. Vzz is the tensor's principal value of largest size. A coupling is the size of eQVzz/h, for the isotope's tabulated quadrupole moment Q (Stone, IAEA, INDC(NDS)-0833, 2021). A site's number counts its element's sites in the structure's order.", "Spin–orbit coupling is left out, which can move the gradients at and beside Tl and Te. In our tests it moved some heavy elements' by next to nothing, and Bi's in Bi₂Se₃ by over half.", "We haven't compared a gradient at Tl1 and Tl2 with measurement, so the known error doesn't cover it.", "The remaining notes are on the crystal's structure and ground state.", "Without spin–orbit coupling, a narrow gap in r²SCAN+rVV10 of a compound of Sb, Te, Hg or Tl can be too wide as well as too narrow.", "With spin–orbit coupling a gap in r²SCAN+rVV10 is usually too narrow, so it needn't be nearer the real one than the gap without."], "caution": "The crystal's structure or ground state is in some doubt; see the notes after the results.", "values": {"sites": {"Tl1": {"Vzz_1e21_V_per_m2": -6.48, "asymmetry": 0.29}, "Tl2": {"Vzz_1e21_V_per_m2": -10.5, "asymmetry": 0.42}, "Te": {"Vzz_1e21_V_per_m2": -8.69, "asymmetry": 0.0}, "S": {"Vzz_1e21_V_per_m2": -0.71, "asymmetry": 0.0, "Vzz_axis": "along c", "isotope": "33S", "quadrupole_coupling_size_MHz": 1.19, "highest_NQR_line_MHz": 0.595}}}, "structure": {"cell": {"a": 7.201, "c": 6.153}, "sites": [["Tl", "3c", 0.2858, 0, 0], ["Tl", "3c", 0.5718, 0, 0.4592], ["Te", "1a", 0, 0, 0.5743], ["S", "2b", "1/3", "2/3", 0.782]], "relaxed_in": "r²SCAN+rVV10", "starting_structure": "a calculated one, made by putting other elements into a structure from the Materials Project or the Crystallography Open Database and relaxing it with the learned potential PET-OMat"}, "ground_state": {"method": "r²SCAN+rVV10", "program": "dft", "energy_above_hull_meV_per_atom": 7, "magnetic_order": "none"}, "notes_on_the_results": {"notes": ["By Löwdin's projections, S's p orbital along the axis of Vzz holds 1.53 electrons, and the two across it 1.52 each on average. These counts move charge from anions to cations, so they compare only between sites with like neighbours, and to about 0.03 electron. In our tests an imbalance of under 0.2 electron followed the gradient poorly.", "The remaining notes are on the crystal's structure and ground state.", "The crystal's relaxation moved far from the starting structure."]}, "run_times": {"this_property": ["r²SCAN+rVV10 single point with electric field gradients (9 atoms, 150 k-points): 21 s on 4 vCPUs (Intel Xeon).", "r²SCAN+rVV10 single point (9 atoms, 150 k-points): 40 s on 4 vCPUs (Intel Xeon).", "Together these used 4.1 vCPU-minutes."]}}